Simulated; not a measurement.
{"formula": "NaSrInBr4", "space_group": "Imma", "property": "orbital make-up of the electronic states", "method": {"name": "r²SCAN+rVV10, with Löwdin's projections of the states", "program": "our DFT code", "known_error": "In our tests on 61 crystals, our DFT code and VASP agreed within 0.05 eV on a centre and 1 point on a share nine times in ten, but another choice of orbitals often changes a share by 10 to 60% of itself, and typically moves a centre by 0.1 eV, or by 0.3 for an early metal's d and 0.7 for a metal's p."}, "notes": ["Our DFT code projects the states on free atoms' orbitals, made orthogonal by Löwdin's method, and our own script averages over energy, so counts and shares are approximate.", "A shell's centre is the mean energy of the middle 80% of its filled states, over all its element's atoms, and its marks are the means around their 10% and 90% points. Its count includes its share of the bonds, so a formally empty shell has one too.", "Energies are from the valence-band top, and states are counted down to −17 eV. A shell may have gaps between its marks, so its centre is a mean and needn't be a level. Weight in a distant band can pull a mark far out, and the centre too.", "The shares of the highest filled and the lowest empty state are means over any states that are degenerate with them. Those within 0.3 eV can differ, since a flatter band nearby can outweigh that state.", "The rest of the states lies in shells that aren't named, such as most elements' outer s, or in no orbital, as between the atoms. Most metals' empty p shells aren't projected on, so their neighbours' counts and shares take in part of that weight.", "The empty d shell of Sr is projected on for the shares, and not for the counts.", "The d shell of Sr is wide enough to take in part of the neighbours' states, so its weight in the filled states can be too high.", "These states are calculated without spin–orbit coupling, which would split Br 4p and In 5p.", "The remaining notes are on the crystal's structure and ground state.", "The gap of a halide in r²SCAN+rVV10 is typically 25 to 35% too narrow, by our tests."], "caution": "The crystal's structure or ground state is in some doubt; see the notes after the results.", "structure": {"cell": {"a": 8.52, "b": 10.059, "c": 11.285}, "sites": [["Na", "4c", 0.25, 0.25, 0.25], ["Sr", "4a", 0, 0, 0], ["In", "4e", 0, 0.25, 0.6923], ["Br", "8h", 0, 0.056, 0.2617], ["Br", "8i", 0.2202, 0.25, -0.0155]], "relaxed_in": "r²SCAN+rVV10", "starting_structure": "a calculated one from the Alexandria database"}, "values": {"filled_shells": {"In 5s": {"electrons_per_atom": 1.9, "centre_eV": -2.41, "lower_mark_eV": -4.5, "upper_mark_eV": -0.1}, "In 5p": {"electrons_per_atom": 0.9, "centre_eV": null, "lower_mark_eV": null, "upper_mark_eV": -2.1}, "Br 4p": {"electrons_per_atom": 5.6, "centre_eV": -2.44, "lower_mark_eV": -3.4, "upper_mark_eV": -1.6}}, "shares_within_0.3_eV_of_the_valence_band_top_percent": {"Br 4p": 52, "In 5s": 44, "In 5p": 1, "Sr 4d": 1, "the rest": 2}, "shares_within_0.3_eV_of_the_conduction_band_bottom_percent": {"In 5p": 74, "Br 4p": 10, "Sr 4d": 3, "the rest": 12}, "shares_of_the_highest_filled_state_percent": {"Br 4p": 54, "In 5s": 42, "In 5p": 1, "Sr 4d": 1, "the rest": 1}, "shares_of_the_lowest_empty_state_percent": {"In 5p": 73, "Br 4p": 9, "Sr 4d": 5, "the rest": 14}}, "ground_state": {"method": "r²SCAN+rVV10", "program": "our DFT code", "energy_above_hull_meV_per_atom": 90, "magnetic_order": "none"}, "notes_on_the_results": {"notes": ["Part of In 5p lies far down, among the s bands, which pull its lower mark down to −14.5 eV, and can pull its centre too, which comes out at −4.35 eV, so neither is given as a value.", "The remaining notes are on the crystal's structure and ground state.", "The crystal's relaxation moved far from the starting structure."]}, "run_times": {"this_property": ["Our DFT code, r²SCAN+rVV10 single point with density of states, 2 runs (14 atoms, 4×4×4 k-mesh, 9×9×9 k-mesh for the density of states): 35 to 59 s each on 16 vCPUs (Intel Xeon).", "Of these, the runs added for the analysis of the shells (methods run: r²SCAN+rVV10) used 16 vCPU-minutes.", "Of these, the runs added for the analysis of the band edges (methods run: r²SCAN+rVV10) used 9.3 vCPU-minutes.", "A calculation may also rest on runs that weren't added for it."]}}